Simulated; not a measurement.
{"formula": "La4NiCu3", "space_group": "Pmm2", "property": "plasma frequency and Fermi velocity", "method": {"name": "r²SCAN", "program": "The DFT code and BoltzTraP2 26.3.1", "known_error": "In our tests on 28 metals, its plasma frequencies missed the measured ones by 13% in the median and were mostly too high, most of all in the magnets Fe and FeSn, at 1.7 and 2.6 times the measured."}, "notes": ["BoltzTraP2 interpolated the bands from 1243 irreducible k-points. The sums over the Fermi surface are at 300 K, without spin–orbit coupling. The plasma frequency is Drude's, unscreened. All electrons are taken to have one mean free path λ, which isn't calculated. Correlations that make electrons heavier are left out.", "These are the figures of the magnetic order that is given, and can change much with that order."], "caution": "The crystal's structure or ground state is in some doubt; see the notes after the results.", "values": {"plasma_frequency_eV": 3.01, "rms_fermi_velocity_1e5_m_per_s": 3.45, "resistivity_times_mean_free_path_1e-16_ohm_m2": 20.4, "lowest_plasma_frequency_eV": 2.14, "highest_plasma_frequency_eV": 3.58, "resistivity_times_mean_free_path_along_best_axis_1e-16_ohm_m2": 14.3, "resistivity_times_mean_free_path_along_worst_axis_1e-16_ohm_m2": 38.7, "spin_polarisation_of_current_percent": 0}, "structure": {"cell": {"a": 3.961, "b": 4.564, "c": 10.818}, "sites": [["La", "1a", 0, 0, 0], ["La", "1b", 0, 0.5, 0.2898], ["La", "1c", 0.5, 0, 0.5203], ["La", "1d", 0.5, 0.5, 0.789], ["Ni", "1a", 0, 0, 0.7102], ["Cu", "1b", 0, 0.5, 0.5885], ["Cu", "1c", 0.5, 0, 0.2081], ["Cu", "1d", 0.5, 0.5, 0.0851]], "relaxed_in": "r²SCAN", "starting_structure": "a calculated one from the Alexandria database"}, "ground_state": {"method": "r²SCAN", "program": "dft", "energy_above_hull_meV_per_atom": 18, "magnetic_order": "ferrimagnetic", "kind_of_order_is_decided_in_this_method": false}, "notes_on_the_results": {"notes": ["The plasma frequency is 3.58 eV along b, 3.11 along a and 2.14 along c, with a root mean square of 3.01.", "The resistivity times λ is 14.3 × 10⁻¹⁶ Ω m² along b, 19.6 along a and 38.7 along c, with a harmonic mean of 20.4.", "The mean plasma frequency is 2.12 eV for the spin of the positive moments and 2.13 eV for the spin of the negative moments, which add in squares. In these sums the two spins have 0.35 and 0.36 states per eV and atom, with root-mean-square velocities of 3.49 and 3.42 × 10⁵ m/s. With one relaxation time, the current's spin polarisation is 0%.", "The remaining notes are on the crystal's structure and ground state.", "Another structure of this formula, one built by analogy with a form of Nd₄NiCu₃, in space group Pm, lies 9 meV per atom below the crystal.", "Each spin is spread over several atoms or lies between them. The spin density's absolute value adds up to 1.10 μB per formula unit, and the moments within atomic spheres, without their signs, to 0.33. The state that counts as parallel spins has a net moment of 0.66 μB per formula unit, though part of that state's own spin density is opposed, so that its absolute value adds up to 1.00. DFT often gives a metal weak moments that the real one lacks, so this one's may not be real."]}, "run_times": {"this_property": ["r²SCAN single point with band energies, 8 runs (8 atoms, 432 k-points, spin-polarised): from 4.5 min (bands at 195 k-points) to 8.0 min (bands at 320 k-points) on 4 vCPUs (Intel Xeon), summing to 48 min.", "BoltzTraP2, band interpolation and Boltzmann transport, 4 runs (8 atoms, 15 bands): from 6 s (80 irreducible k-points) to 17 s (1,243 irreducible k-points) on 4 vCPUs (AMD EPYC), summing to 42 s.", "Together these used 3.2 vCPU-hours."]}}